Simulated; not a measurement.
{"formula": "Fe4RhPd5", "space_group": "C2/m", "property": "electric field gradients and quadrupole couplings", "method": {"name": "r²SCAN", "program": "our DFT code", "known_error": "In our tests on 74 crystals, none a known magnet or with a U, 83 quadrupole couplings lay typically 10% from the measured ones, but small ones can be far off, and in four salts with nearly degenerate d orbitals Fe's Mössbauer splittings were mostly 1.6 to 3 times too large."}, "notes": ["The gradients are for atoms at rest. Vzz is the tensor's principal value of largest size. A coupling is the size of eQVzz/h, for the isotope's tabulated quadrupole moment Q (Stone, IAEA, INDC(NDS)-0833, 2021). A site's number counts its element's sites in the structure's order.", "The gradients are those of the magnetic state, whose order, uneven filling of the orbitals or slight distortion can give a site a gradient or an asymmetry that the structure's symmetry forbids. Where it makes a site's atoms differ, the largest is given. An NQR line leaves out the hyperfine field of that order, which would split it.", "The remaining notes are on the crystal's structure and ground state.", "r²SCAN puts the magnetic metals Cr, Fe and Co too low in energy beside many of their compounds, so one that has been made can seem unstable, most of all where that element is among its competing phases.", "r²SCAN can give a metal moments that are too large, or that the real one lacks, and can choose the wrong order."], "caution": "Some of these results are doubtful; see the notes after them.", "structure": {"cell": {"a": 13.819, "b": 3.843, "c": 5.423, "beta": 104.62}, "sites": [["Fe", "4i", 0.1984, 0, 0.1006], ["Fe", "4i", 0.4043, 0, 0.6989], ["Rh", "2a", 0, 0, 0], ["Pd", "2c", 0, 0, 0.5], ["Pd", "4i", 0.2041, 0, 0.6051], ["Pd", "4i", 0.3945, 0, 0.1872]], "relaxed_in": "r²SCAN", "starting_structure": "a calculated one from the Alexandria database"}, "values": {"sites": {"Fe1": {"Vzz_1e21_V_per_m2": 3.01, "asymmetry": 0.14}, "Fe2": {"Vzz_1e21_V_per_m2": 1.33, "asymmetry": 0.66}, "Rh": {"Vzz_1e21_V_per_m2": -0.92, "asymmetry": 0.74}, "Pd1": {"Vzz_1e21_V_per_m2": -3.1, "asymmetry": 0.68, "Vzz_axis": "at 38° to its shortest bond (to Rh)", "isotope": "105Pd", "quadrupole_coupling_size_MHz": 49.4, "highest_NQR_line_MHz": 13.8}, "Pd2": {"Vzz_1e21_V_per_m2": 3.09, "asymmetry": 0.37, "Vzz_axis": "at 47° to its shortest bond (to Fe)", "isotope": "105Pd", "quadrupole_coupling_size_MHz": 49.3, "highest_NQR_line_MHz": 14.4}, "Pd3": {"Vzz_1e21_V_per_m2": 2.87, "asymmetry": 0.63, "Vzz_axis": "at 48° to its shortest bond (to Fe)", "isotope": "105Pd", "quadrupole_coupling_size_MHz": 45.8, "highest_NQR_line_MHz": 12.9}}}, "ground_state": {"method": "r²SCAN", "program": "our DFT code", "energy_above_hull_meV_per_atom": 53, "magnetic_order": "ferromagnetic"}, "notes_on_the_results": {"notes": ["By Löwdin's projections, Pd1's d orbitals hold 9.34 electrons, and dxy + dx²−y² − (dxz + dyz)/2 − dz² is 0.00, with z along the axis of Vzz; Pd2's d orbitals hold 9.35 electrons, and dxy + dx²−y² − (dxz + dyz)/2 − dz² is 0.00, with z along the axis of Vzz; Pd3's d orbitals hold 9.33 electrons, and dxy + dx²−y² − (dxz + dyz)/2 − dz² is −0.01, with z along the axis of Vzz. These counts move charge from anions to cations, so they compare only between sites with like neighbours, and to about 0.03 electron. A positive imbalance makes Vzz more positive, but uneven p orbitals, which aren't counted, often outweigh it.", "The gradient at Pd1, Pd2 and Pd3 is what is left of large parts that cancel. In our repeats of gradients over 0.3 × 10²¹ V/m² that passed our other checks, our DFT code's and VASP's sizes differed by over a quarter at 3 of 36 sites of Pd and 12 of 55 of Pt.", "At Fe1, Fe2 and Rh, a coarser mesh of k-points may change the gradient by up to a quarter, or by 0.04 × 10²¹ V/m² where it is small.", "The remaining notes are on the crystal's structure and ground state.", "The ground state leaves out spin–orbit coupling, which is strong on Rh, and can change or remove the moments, and with them the order and any gap."]}, "run_times": {"this_property": ["Our DFT code, r²SCAN single point with electric field gradients, 2 runs (10 atoms, spin-polarised): 2.2 min (1,440 k-points) and 4.4 min (3,240 k-points) on 16 vCPUs (AMD EPYC).", "Our DFT code, r²SCAN single point (10 atoms, 720 k-points, spin-polarised): 2.0 min on 16 vCPUs (AMD EPYC).", "Together these used 2.3 vCPU-hours."]}}